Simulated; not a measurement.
{"formula": "Rb3As2Br6Cl3", "space_group": "P-3m1", "property": "effective masses", "method": {"name": "r²SCAN+rVV10 without spin–orbit coupling or phonons, as the bare bands' conductivity masses, averaged over each edge's carriers at 300 K", "program": "The DFT code and BoltzTraP2 26.3.1", "known_error": "In our tests against HSE06 with spin–orbit coupling, r²SCAN's mean masses were 8% off for the electrons of 12 semiconductors and 13% off for the holes of nine, which were mostly too light."}, "notes": ["A carrier's mass is the harmonic mean over directions.", "The distance to the next band is the least at one k-point, among the states within 0.1 eV of the edge.", "Coordinates of k are in the reciprocal axes of the conventional cell.", "The remaining notes are on the crystal's structure and ground state.", "The gap of a halide in r²SCAN+rVV10 is typically 25 to 35% too narrow, by our tests."], "structure": {"cell": {"a": 7.38, "c": 9.046}, "sites": [["Rb", "1a", 0, 0, 0], ["Rb", "2d", "1/3", "2/3", 0.3087], ["As", "2d", "1/3", "2/3", 0.8184], ["Br", "6i", 0.1696, 0.8304, 0.6696], ["Cl", "3e", 0.5, 0, 0]], "relaxed_in": "r²SCAN+rVV10", "starting_structure": "a calculated one, made by putting other elements into a structure from the Materials Project or the Crystallography Open Database and relaxing it with the learned potential PET-OMat"}, "values": {"electron_mass_mₑ": 0.37, "electron_masses_by_direction_mₑ": {"in the ab plane": 0.33, "along c": 0.45}, "electron_density_of_states_mass_mₑ": 0.37, "effective_density_of_conduction_states_at_300_K_per_cm3": 5.6e+18, "conduction_bottom_at": "Γ", "distance_to_the_next_conduction_band_eV": 0.77, "hole_mass_mₑ": 1.0, "hole_masses_by_direction_mₑ": {"in the ab plane": 2.3, "along c": 0.48}, "hole_density_of_states_mass_mₑ": 2.7, "effective_density_of_valence_states_at_300_K_per_cm3": 1.1e+20, "valence_top_at": "near k = (0.09, 0.06, 0)", "distance_to_the_next_valence_band_eV": 0.76}, "ground_state": {"method": "r²SCAN+rVV10", "program": "dft", "energy_above_hull_meV_per_atom": 2, "magnetic_order": "none"}, "run_times": {"this_property": ["r²SCAN+rVV10 single point with band energies, 6 runs (14 atoms, 18 k-points): from 9 s (bands at 24 k-points) to 25 s (bands at 252 k-points) on 16 vCPUs, summing to 87 s.", "r²SCAN+rVV10 single point with band energies (14 atoms, 18 k-points, bands at 1 k-point): 11 s on 4 vCPUs (Intel Xeon).", "BoltzTraP2, band interpolation and Boltzmann transport (14 atoms, 4 bands, 465 irreducible k-points): 9 s on 4 vCPUs (AMD EPYC).", "Together these used 25 vCPU-minutes."]}}